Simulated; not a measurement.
{"formula": "MgPt6Sn", "space_group": "P4/mmm", "property": "Mössbauer parameters", "of": {"nucleus": "119Sn"}, "method": {"name": "r²SCAN", "program": "dft", "known_error": "In our tests its isomer shifts missed 27 measured ones by 0.12 mm/s on average, and its splittings were typically a quarter off, and too large for tin(II)."}, "notes": ["The parameters are for atoms at rest. Velocities are for the γ ray of 23.87 keV. The splitting has the sign of eQVzz, for the excited level's tabulated quadrupole moment Q of −132 mb (Stone, IAEA, INDC(NDS)-0833, 2021).", "The isomer shift is against CaSnO₃ or SnO₂, from the density at the nucleus by a straight line that is fitted to the measured shifts of 27 sites. How well it ranks similar crystals hasn't been tested.", "Spin–orbit coupling is left out, which can move the gradients at and beside Pt and Sn. In our tests it moved some heavy elements' by next to nothing, and Bi's in Bi₂Se₃ by over half."], "structure": {"cell": {"a": 3.974, "c": 7.96}, "sites": [["Mg", "1a", 0, 0, 0], ["Pt", "1c", 0.5, 0.5, 0], ["Pt", "1d", 0.5, 0.5, 0.5], ["Pt", "4i", 0, 0.5, 0.2436], ["Sn", "1b", 0, 0, 0.5]], "relaxed_in": "r²SCAN", "starting_structure": "a calculated one from the Open Quantum Materials Database"}, "values": {"sites": {"Sn": {"isomer_shift_mm_per_s": 1.51, "quadrupole_splitting_mm_per_s": -0.13, "Vzz_1e21_V_per_m2": 1.57, "asymmetry": 0, "Vzz_axis": "along c"}}}, "ground_state": {"method": "r²SCAN", "program": "dft", "energy_above_hull_meV_per_atom": 0, "magnetic_order": "none"}, "notes_on_the_results": {"notes": ["By Löwdin's projections, Sn's valence shell holds 1.49 s and 2.62 p electrons, of which the p orbital along the axis of Vzz holds 0.88 electrons, and the two across it 0.87 each on average. These counts move charge from anions to cations, so they compare only between sites with like neighbours, and to about 0.03 electron. In our tests an imbalance of under 0.2 electron followed the gradient poorly. In a few test crystals an s electron was worth about +3.6 mm/s of shift, and a p electron −0.4."]}, "run_times": {"this_property": ["r²SCAN single point with electric field gradients (8 atoms, 3,150 k-points): 16 s on 16 vCPUs (AMD EPYC).", "r²SCAN single point with electric field gradients (8 atoms, 1,440 k-points): 32 s on 4 vCPUs (AMD EPYC).", "r²SCAN single point (8 atoms, 810 k-points): 23 s on 4 vCPUs (AMD EPYC).", "Together these used 7.9 vCPU-minutes."]}}